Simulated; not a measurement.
{"formula": "Sr2GaSnP", "space_group": "P2_1/m", "property": "electric field gradients and quadrupole couplings", "method": {"name": "r²SCAN+rVV10", "program": "dft", "known_error": "In our tests on 74 crystals, 83 quadrupole couplings of various elements lay typically 10% from the measured ones, and within 25% four times in five, though small ones can be far off."}, "notes": ["The gradients are for atoms at rest. Vzz is the tensor's principal value of largest size. A coupling is the size of eQVzz/h, for the isotope's tabulated quadrupole moment Q (Stone, IAEA, INDC(NDS)-0833, 2021). A site's number counts its element's sites in the structure's order.", "Spin–orbit coupling is left out, which can move the gradients at and beside Sn. In our tests it moved some heavy elements' by next to nothing, and Bi's in Bi₂Se₃ by over half."], "caution": "Some of these results are doubtful; see the notes after them.", "values": {"sites": {"Sr1": {"Vzz_1e21_V_per_m2": 5.7, "asymmetry": 0.0, "isotope": "87Sr", "quadrupole_coupling_size_MHz": 42.1, "highest_NQR_line_MHz": 7.01}, "Sr2": {"Vzz_1e21_V_per_m2": 2.3, "asymmetry": 0.17, "isotope": "87Sr", "quadrupole_coupling_size_MHz": 17.0, "highest_NQR_line_MHz": 2.82}, "Ga": {"Vzz_1e21_V_per_m2": 13.3, "asymmetry": 0.37, "Vzz_axis": "along c", "isotope": "69Ga", "quadrupole_coupling_size_MHz": 55.1, "highest_NQR_line_MHz": 28.1}, "Sn": {"Vzz_1e21_V_per_m2": 6.45, "asymmetry": 0.93}, "P": {"Vzz_1e21_V_per_m2": -4.44, "asymmetry": 0.97}}}, "structure": {"cell": {"a": 7.545, "b": 4.436, "c": 9.448, "beta": 107.2}, "sites": [["Sr", "2e", 0.1908, 0.25, 0.3956], ["Sr", "2e", 0.2323, 0.25, 0.9743], ["Ga", "2e", 0.5151, 0.25, 0.7381], ["Sn", "2e", 0.6882, 0.25, 0.3001], ["P", "2e", 0.8304, 0.25, 0.8244]], "relaxed_in": "r²SCAN+rVV10", "starting_structure": "a calculated one from the Open Quantum Materials Database"}, "ground_state": {"method": "r²SCAN+rVV10", "program": "dft", "energy_above_hull_meV_per_atom": 22, "magnetic_order": "none"}, "notes_on_the_results": {"notes": ["By Löwdin's projections, Ga's p orbital along the axis of Vzz holds 0.64 electrons, and the two across it 0.75 each on average. These counts move charge from anions to cations, so they compare only between sites with like neighbours, and to about 0.03 electron. In our tests an imbalance of under 0.2 electron followed the gradient poorly.", "At Sr1, Sr2, Sn and P, a coarser mesh of k-points may change the gradient by up to a quarter, or by 0.04 × 10²¹ V/m² where it is small.", "Where the asymmetry is near 1, Vzz's sign and axis say little.", "The remaining notes are on the crystal's structure and ground state.", "The ground state's bands, in r²SCAN+rVV10, touch or overlap only slightly, and that functional can close a real gap."]}, "run_times": {"this_property": ["r²SCAN+rVV10 single point with electric field gradients, 2 runs (10 atoms): 22 s (616 k-points) and 42 s (1,248 k-points) on 16 vCPUs (AMD EPYC).", "r²SCAN+rVV10 single point (10 atoms, 288 k-points): 21 s on 16 vCPUs (AMD EPYC).", "Together these used 23 vCPU-minutes."]}}